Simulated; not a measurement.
{"material": "amorphous SiO₂/largely crystalline HfO₂ with an oxide layer of 75% C and 25% La", "family": "dipole layers between amorphous silica and largely crystalline hafnia", "design": {"dopant": "La", "codopant": "C", "share": 75}, "added_cations_1e14_per_cm2": {"C": 5.44, "La": 1.81}, "method": "Learned potentials made this structure. NEP89 quenched the two films, and PET-MAD relaxed them, and then, with every mass set to 25 u, melted the middle of the stack at 5000 K, held it at 3200 K for 4.5 ps, cooled it to 1400 K in 9 ps and then to 100 K, and relaxed it. r²SCAN at 500 eV (PAW, Γ point, dipole correction) then relaxed it for up to 12 steps, towards 0.12 eV/Å. Atoms tagged 0 stayed where the potentials put them, and those tagged 2 moved as one body. The undoped stacks' and crystalline oxides' values were calculated beforehand in the DFT code, with the same PAW files. A threshold shift is the vacuum step of a blank, which is the same stack with a layer of HfO₂, less this stack's. In trials with C alone, no chain of bonds joined the silica to the hafnia in 12 of 16 cells. The shift of such a cell is that of two separate faces with the oxide between them, and not of a bonded gate stack. About half of the carbon was free CO₂.", "check_against_measurements": "This method missed its check: for six elements, differences between mean shifts were 0.32 V off, where 0.25 was allowed and predicting no change gives 0.44. That supports a large change's direction, and not its size. The other quantities are unchecked.", "limits": "There is no silicon channel, gate metal or fixed charge, and the layer was put at the interface by hand. The potentials have no explicit long-range electrostatics. PET-MAD's energies favour large dipoles more than r²SCAN's do, so it probably exaggerates differences between layers. The slab's free faces can set its gap. The melt's height is fixed by an assumed volume for each oxide, which the added thickness mostly repeats.", "note": "This is one small glass. Its step scatters from glass to glass by 0.6 to 1.2 V, depending on the layer, so only the mean of many is a prediction. A state's shares are as the DFT code divides it among the atoms, and another division would give other shares.", "zero_of_the_shifts": "The blank only adds HfO₂ to HfO₂, which should shift nothing, yet its vacuum step lies 0.26 ± 0.05 V from that of the stack with no layer, for an unknown cause. So the zero of these shifts is unsure by about that much, and those from the blank were mostly more negative than the measured ones.", "r2SCAN": {"vacuum_step_hafnia_less_silica_eV": 1.104, "slab_gap_eV": 3.02, "highest_filled_state_shares": {"Si": 0.0, "O": 0.95, "Hf": 0.05, "C": 0.0, "La": 0.0}, "lowest_empty_state_shares": {"Si": 0.22, "O": 0.68, "Hf": 0.0, "C": 0.01, "La": 0.08}, "threshold_shift_V": -2.496, "largest_force_left_eV_per_angstrom": 2.328, "dopants": {"C": {"effective_coordination_number": 2.31, "oxygen_bond_angstrom": 1.209, "share_of_its_oxygens_on_Si": 0.0, "share_of_its_oxygens_on_Hf": 0.21}, "La": {"effective_coordination_number": 3.6, "oxygen_bond_angstrom": 2.309, "share_of_its_oxygens_on_Si": 0.29, "share_of_its_oxygens_on_Hf": 0.14}}, "Si_O_Si_bridges": 47, "oxygens_on_one_Si": 2, "O_O_bonds": 0}, "structure_from_the_learned_potentials": {"cell_angstrom": [10.5, 10.5, 30.0], "elements": "Si O O O O O O O O O Si Si O Si O O O O O Si O O Si Si Si O O Si O O O O O Si Si Si Si O O O Si O Si O O Si O Si O O O O O O O Si Si O O Si O Si Si O O Si O O O O O Si Hf Hf O Hf Hf O O O Hf O Hf O O O O O O O O O O O Hf Hf O O O O O O O O O O O Hf O O O Hf O Hf Hf O Hf O O Hf O Hf Hf O O Hf O O Hf O O Hf Hf O Hf O O O Hf O Hf O O Hf O C O O C O O La O C O C C O O La O C O O O O O", "tags": "01001000000011111010000110011010001111010101011010101011001001100001111011121212221222222221112211222112122112121211121212221112211121211112122111111111111111111111111", "positions_angstrom": [[1.001, 0.464, 6.174], [0.771, 9.213, 9.911], [0.733, 9.462, 5.547], [10.414, 1.648, 5.833], [2.679, 8.942, 11.784], [9.079, 9.995, 8.511], [3.467, 5.588, 7.386], [7.79, 6.24, 5.186], [2.524, 7.428, 5.561], [0.857, 7.606, 7.499], [3.625, 1.691, 6.638], [9.263, 5.832, 5.769], [8.814, 1.516, 12.267], [4.157, 9.454, 11.471], [6.158, 2.049, 12.295], [7.591, 4.026, 12.104], [7.284, 6.566, 11.611], [1.061, 4.887, 7.736], [0.327, 10.149, 12.316], [0.24, 6.236, 8.129], [2.949, 3.075, 7.124], [9.174, 3.035, 7.866], [0.988, 7.881, 5.896], [8.186, 5.254, 11.196], [3.236, 4.486, 11.136], [4.939, 6.402, 5.238], [7.831, 2.153, 5.808], [10.363, 1.169, 11.799], [0.27, 6.358, 9.713], [4.55, 7.909, 7.318], [4.909, 1.797, 10.006], [6.599, 3.22, 7.866], [0.977, 0.293, 7.78], [2.572, 4.368, 7.999], [7.628, 2.427, 11.687], [0.063, 10.418, 9.062], [0.542, 6.066, 11.274], [7.421, 8.978, 10.372], [10.41, 6.859, 5.176], [5.338, 8.423, 11.948], [3.802, 6.824, 6.353], [7.739, 2.343, 10.082], [9.294, 2.764, 6.242], [8.067, 4.824, 9.636], [5.089, 1.95, 5.97], [6.436, 7.782, 10.899], [3.0, 4.166, 9.55], [7.906, 3.385, 8.843], [0.871, 2.172, 12.476], [3.947, 0.714, 7.871], [4.185, 0.437, 12.205], [9.305, 6.053, 7.393], [10.412, 1.12, 10.157], [6.349, 5.993, 7.348], [1.801, 5.127, 11.592], [4.706, 1.869, 11.583], [7.565, 9.588, 8.842], [6.233, 4.165, 5.411], [0.603, 7.514, 11.989], [6.339, 5.727, 5.741], [6.504, 0.295, 8.616], [4.968, 0.497, 9.048], [1.074, 8.964, 11.484], [2.498, 0.951, 5.726], [7.126, 8.416, 7.823], [6.422, 2.822, 6.279], [9.533, 4.225, 5.516], [9.676, 5.366, 11.77], [5.679, 7.146, 9.632], [4.456, 5.355, 11.652], [4.437, 9.723, 9.906], [5.906, 7.376, 8.053], [10.49, 0.207, 19.481], [8.829, 2.83, 20.705], [3.642, 1.909, 20.668], [8.84, 7.108, 24.395], [5.305, 8.634, 20.622], [1.836, 8.362, 22.811], [3.567, 9.583, 21.22], [1.84, 0.387, 23.005], [3.589, 9.774, 23.294], [5.339, 8.362, 22.813], [7.229, 5.506, 19.36], [0.092, 5.958, 24.818], [3.589, 3.151, 24.766], [8.839, 5.635, 23.009], [0.089, 8.398, 24.767], [5.338, 3.111, 22.809], [7.085, 3.15, 24.765], [7.088, 8.4, 24.77], [3.59, 0.711, 24.819], [0.223, 4.564, 17.373], [3.288, 3.765, 16.669], [8.867, 1.512, 19.13], [3.589, 4.523, 23.294], [0.089, 9.773, 23.297], [0.135, 1.538, 21.037], [9.296, 4.067, 14.539], [0.09, 3.15, 24.764], [7.088, 0.711, 24.824], [1.84, 3.113, 22.809], [7.085, 1.743, 21.078], [5.287, 4.719, 19.265], [3.59, 5.96, 24.822], [7.13, 4.303, 21.13], [8.838, 8.362, 22.813], [5.341, 0.386, 23.005], [1.447, 3.078, 17.321], [1.557, 9.491, 19.057], [5.338, 5.637, 23.006], [9.162, 6.642, 19.635], [7.089, 9.773, 23.299], [4.298, 8.01, 15.794], [1.841, 7.107, 24.393], [5.384, 2.921, 20.55], [2.031, 4.088, 19.136], [7.08, 0.505, 19.45], [8.838, 0.386, 23.01], [3.86, 7.282, 20.269], [5.34, 1.858, 24.393], [7.105, 9.63, 21.201], [8.839, 1.858, 24.394], [5.339, 7.108, 24.395], [7.088, 5.961, 24.819], [1.511, 6.565, 19.808], [2.004, 8.41, 20.581], [5.694, 9.602, 19.003], [0.09, 0.71, 24.82], [1.84, 1.86, 24.392], [0.098, 4.185, 21.038], [5.893, 1.977, 18.892], [0.048, 5.239, 19.249], [7.088, 4.524, 23.294], [0.047, 9.246, 21.124], [0.09, 4.523, 23.294], [3.518, 4.408, 21.214], [6.81, 7.173, 20.432], [1.238, 1.737, 18.758], [8.637, 8.265, 20.671], [1.842, 5.638, 23.003], [1.872, 2.676, 20.69], [3.585, 8.401, 24.764], [8.838, 3.112, 22.811], [3.45, 5.486, 19.596], [4.928, 0.262, 15.017], [10.417, 4.332, 14.479], [4.197, 3.239, 14.686], [10.363, 10.187, 16.911], [5.997, 10.397, 14.735], [8.763, 9.539, 19.19], [1.05, 4.584, 14.392], [2.393, 1.581, 14.032], [3.562, 2.975, 11.89], [0.771, 9.965, 16.238], [8.647, 7.094, 16.179], [7.63, 6.439, 16.26], [3.903, 7.354, 16.653], [3.482, 6.756, 17.556], [7.096, 6.038, 17.409], [5.702, 5.106, 13.64], [8.739, 4.163, 19.164], [3.814, 4.13, 15.564], [6.926, 6.052, 15.184], [1.165, 2.0, 15.691], [7.05, 10.039, 14.425], [4.012, 5.349, 15.289], [1.669, 9.711, 15.539]]}, "structure_after_r2SCAN": {"cell_angstrom": [10.5, 10.5, 30.0], "elements": "Si O O O O O O O O O Si Si O Si O O O O O Si O O Si Si Si O O Si O O O O O Si Si Si Si O O O Si O Si O O Si O Si O O O O O O O Si Si O O Si O Si Si O O Si O O O O O Si Hf Hf O Hf Hf O O O Hf O Hf O O O O O O O O O O O Hf Hf O O O O O O O O O O O Hf O O O Hf O Hf Hf O Hf O O Hf O Hf Hf O O Hf O O Hf O O Hf Hf O Hf O O O Hf O Hf O O Hf O C O O C O O La O C O C C O O La O C O O O O O", "tags": "01001000000011111010000110011010001111010101011010101011001001100001111011121212221222222221112211222112122112121211121212221112211121211112122111111111111111111111111", "positions_angstrom": [[1.001, 0.464, 6.174], [0.772, 9.225, 9.903], [0.733, 9.462, 5.547], [10.414, 1.648, 5.833], [2.631, 8.921, 11.772], [9.079, 9.995, 8.511], [3.467, 5.588, 7.386], [7.79, 6.24, 5.186], [2.524, 7.428, 5.561], [0.857, 7.606, 7.499], [3.625, 1.691, 6.638], [9.263, 5.832, 5.769], [8.754, 1.537, 12.256], [4.101, 9.486, 11.508], [6.105, 2.007, 12.277], [7.47, 4.051, 12.076], [7.234, 6.593, 11.604], [1.061, 4.887, 7.736], [0.247, 10.175, 12.268], [0.24, 6.236, 8.129], [2.949, 3.075, 7.124], [9.174, 3.035, 7.866], [0.988, 7.881, 5.896], [8.099, 5.256, 11.179], [3.197, 4.519, 11.154], [4.939, 6.402, 5.238], [7.831, 2.153, 5.808], [10.296, 1.189, 11.751], [0.284, 6.354, 9.711], [4.55, 7.909, 7.318], [4.849, 1.814, 10.012], [6.599, 3.22, 7.866], [0.977, 0.293, 7.78], [2.572, 4.368, 7.999], [7.554, 2.45, 11.69], [0.058, 10.416, 9.059], [0.484, 6.07, 11.289], [7.404, 8.991, 10.372], [10.41, 6.859, 5.176], [5.29, 8.435, 11.949], [3.802, 6.824, 6.353], [7.712, 2.358, 10.081], [9.294, 2.764, 6.242], [8.022, 4.838, 9.609], [5.089, 1.95, 5.97], [6.394, 7.818, 10.901], [2.979, 4.194, 9.56], [7.906, 3.385, 8.843], [0.802, 2.252, 12.326], [3.947, 0.714, 7.871], [4.074, 0.466, 12.235], [9.305, 6.053, 7.393], [10.355, 1.136, 10.111], [6.349, 5.993, 7.348], [1.745, 5.124, 11.635], [4.638, 1.868, 11.6], [7.565, 9.588, 8.842], [6.233, 4.165, 5.411], [0.532, 7.527, 11.981], [6.339, 5.727, 5.741], [6.504, 0.295, 8.616], [4.961, 0.508, 9.068], [1.027, 8.979, 11.491], [2.498, 0.951, 5.726], [7.126, 8.416, 7.823], [6.422, 2.822, 6.279], [9.533, 4.225, 5.516], [9.598, 5.369, 11.722], [5.66, 7.163, 9.626], [4.391, 5.427, 11.672], [4.428, 9.752, 9.942], [5.906, 7.376, 8.053], [9.447, 1.236, 19.223], [7.798, 3.87, 20.417], [2.607, 2.961, 20.395], [7.771, 8.149, 24.115], [4.226, 9.688, 20.36], [0.768, 9.403, 22.53], [2.482, 10.619, 20.93], [0.771, 1.428, 22.725], [2.52, 10.815, 23.014], [4.27, 9.403, 22.532], [6.178, 6.537, 19.163], [-0.976, 6.999, 24.538], [2.52, 4.192, 24.485], [7.771, 6.676, 22.728], [-0.98, 9.439, 24.487], [4.269, 4.152, 22.529], [6.016, 4.191, 24.484], [6.02, 9.441, 24.49], [2.522, 1.752, 24.539], [-0.798, 5.39, 17.078], [2.326, 4.879, 16.273], [7.837, 2.541, 18.848], [2.521, 5.564, 23.014], [-0.98, 10.814, 23.016], [-0.921, 2.59, 20.764], [8.009, 4.905, 14.727], [-0.979, 4.19, 24.483], [6.02, 1.752, 24.543], [0.771, 4.154, 22.529], [6.045, 2.782, 20.781], [4.251, 5.729, 19.01], [2.521, 7.001, 24.541], [6.086, 5.332, 20.866], [7.77, 9.403, 22.532], [4.272, 1.427, 22.724], [0.523, 4.029, 17.07], [0.474, 10.484, 18.768], [4.269, 6.678, 22.725], [8.108, 7.627, 19.464], [6.02, 10.814, 23.018], [3.979, 8.994, 15.719], [0.772, 8.148, 24.112], [4.337, 3.94, 20.261], [1.04, 5.106, 18.81], [6.057, 1.52, 19.178], [7.77, 1.427, 22.729], [2.799, 8.327, 19.989], [4.271, 2.899, 24.112], [6.036, 10.679, 20.913], [7.77, 2.899, 24.114], [4.27, 8.149, 24.114], [6.019, 7.002, 24.538], [0.469, 7.586, 19.432], [0.939, 9.423, 20.295], [4.608, 10.655, 18.724], [-0.979, 1.751, 24.539], [0.772, 2.9, 24.112], [-0.933, 5.231, 20.695], [4.848, 2.985, 18.591], [-1.012, 6.26, 18.895], [6.019, 5.564, 23.014], [-1.016, 10.286, 20.845], [-0.978, 5.564, 23.013], [2.427, 5.465, 20.93], [5.733, 8.234, 20.148], [0.262, 2.721, 18.512], [7.574, 9.293, 20.404], [0.773, 6.678, 22.722], [0.836, 3.728, 20.418], [2.516, 9.442, 24.484], [7.77, 4.153, 22.53], [2.418, 6.53, 19.316], [3.503, 1.464, 16.485], [9.06, 5.424, 14.665], [3.667, 4.066, 14.662], [9.314, 11.199, 16.572], [4.654, 11.766, 16.565], [7.719, 10.554, 18.911], [-0.396, 5.9, 14.474], [2.021, 2.21, 14.204], [3.538, 3.025, 11.903], [-0.222, 10.872, 16.013], [8.125, 7.647, 16.405], [6.912, 7.372, 16.212], [3.418, 8.331, 16.479], [2.791, 7.729, 17.258], [6.016, 7.131, 17.176], [5.518, 5.642, 13.726], [7.674, 5.195, 18.863], [3.16, 5.084, 15.332], [6.412, 7.236, 14.978], [0.471, 2.905, 15.425], [5.806, 11.612, 16.54], [3.571, 6.237, 15.006], [0.734, 10.522, 15.428]]}, "run_times": ["melt and quench of 2 cells with the learned potential PET-MAD, 64 runs (167 atoms): 2,798 to 6,594 s each on 4 vCPUs (AMD EPYC, Intel Xeon).", "r²SCAN relaxation, 121 runs (167 atoms): 194 to 1,022 s each on 16 vCPUs (AMD EPYC, Intel Xeon).", "HSE06 single point, 4 runs (167 atoms): 457 to 934 s each on 16 vCPUs (AMD EPYC, Intel Xeon)."]}